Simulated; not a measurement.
{"formula": "Gd2TiO5", "space_group": "Pnma", "property": "effective masses", "method": {"name": "r²SCAN without spin–orbit coupling or phonons, as the bare bands' conductivity masses, averaged over each edge's carriers at 300 K", "program": "The DFT code and BoltzTraP2 26.3.1"}, "notes": ["A carrier's mass is the harmonic mean over directions.", "The distance to the next band is the least at one k-point, among the states within 0.1 eV of the edge.", "The masses are averaged over magnetic domains.", "A density-of-states mass is that of one band with both spins which would hold as many carriers.", "Spin–orbit coupling on its heavy atoms can change the masses markedly.", "The moments are held in their order, which a real crystal may have lost at 300 K. Another order, even of nearly the same energy, can halve or double a heavy mass.", "Coordinates of k are in the reciprocal axes of the conventional cell.", "The remaining notes are on the crystal's structure and ground state.", "A crystal with this formula and space group has been made, but this one began from another, predicted structure, and needn't have the same arrangement of atoms.", "In a wide-gap oxide of Ti, V, Nb, Ta, Mo or W, the gap in r²SCAN is typically 0 to 15% below the measured edge of absorption, by our tests.", "r²SCAN can choose the wrong magnetic order, or give one to a crystal that really has none."], "caution": "Some of these results are doubtful; see the notes after them.", "values": {"electron_mass_mₑ": 4.3, "electron_masses_by_direction_mₑ": {"along b": 2.0, "along a": 7.0, "along c": 16}, "electron_density_of_states_mass_mₑ": 4.1, "effective_density_of_conduction_states_at_300_K_per_cm3": 2.1e+20, "conduction_bottom_at": "Γ", "distance_to_the_next_conduction_band_of_its_spin_eV": 0.0, "distance_to_the_conduction_bottom_of_the_other_spin_eV": 0.0, "hole_mass_mₑ": 4.7, "hole_masses_by_direction_mₑ": {"along a": 2.5, "along b": 7.5, "along c": 8.7}, "hole_density_of_states_mass_mₑ": 2.6, "effective_density_of_valence_states_at_300_K_per_cm3": 1.1e+20, "valence_top_at": "zone-boundary point k = (0, 0, 0.5)", "distance_to_the_next_valence_band_of_its_spin_eV": 0.0, "distance_to_the_valence_top_of_the_other_spin_eV": 0.11}, "structure": {"cell": {"a": 7.558, "b": 3.632, "c": 15.633}, "sites": [["Gd", "4c", 0.1237, 0.25, 0.2398], ["Gd", "4c", 0.1444, 0.25, 0.5743], ["Ti", "4c", 0.1407, 0.25, 0.9178], ["O", "4c", 0.2675, 0.25, 0.8195], ["O", "4c", 0.356, 0.25, 0.9864], ["O", "4c", 0.3912, 0.25, 0.4555], ["O", "4c", 0.391, 0.25, 0.1703], ["O", "4c", 0.4161, 0.25, 0.6476]], "relaxed_in": "r²SCAN", "starting_structure": "a calculated one from the Alexandria database"}, "ground_state": {"method": "r²SCAN", "program": "dft", "energy_above_hull_meV_per_atom": 46, "magnetic_order": "ferrimagnetic", "kind_of_order_is_decided_in_this_method": false}, "notes_on_the_results": {"notes": ["The remaining notes are on the crystal's structure and ground state.", "The crystal lies 46 meV per atom above another structure of this formula, one from the Materials Project in space group Pnma too but with its atoms arranged differently.", "The magnetic order is undecided, since the lowest states are too close to rank with confidence.", "The gap depends on the order: in r²SCAN and on the same k-points, another state, with opposed spins and no net moment, has a gap that is 0.05 eV wider."], "on_the_method": {"known_error": "We have no test on magnets or on bands as narrow as its electrons' and holes', whose masses depend strongly on the functional, and whose real carriers often hop as small polarons."}}, "run_times": {"this_property": ["r²SCAN single point with band energies, 8 runs (32 atoms, 96 k-points, spin-polarised): from 86 s (bands at 44 k-points) to 3.8 min (bands at 160 k-points) on 16 vCPUs (AMD EPYC), summing to 22 min.", "BoltzTraP2, band interpolation and Boltzmann transport (32 atoms, 31 bands, 411 irreducible k-points): 9 s on 4 vCPUs (AMD EPYC).", "Together these used 5.9 vCPU-hours."]}}